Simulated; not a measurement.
{"step": "Ge• + NH₃ → Ge–NH₂ + H", "site": "a dangling bond on Ge, backed by two Si and one Ge", "place": "0.5 Å into the Si₀.₅Ge₀.₅ from interface 2, relaxed Si₀.₅Ge₀.₅(001) under SiO₂", "stack": "SiO₂ on relaxed Si₀.₅Ge₀.₅(001)", "series": ["a molecule that passivates one dangling bond and frees an H atom (at H109, a dangling bond on Ge, backed by two Si and one Ge) in a stack of SiO₂ on relaxed Si₀.₅Ge₀.₅(001), by the molecule", "the step X• + NH₃ → X–NH₂ + H (X is the site's own atom), at the dangling bonds in a stack of SiO₂ on relaxed Si₀.₅Ge₀.₅(001)", "X• + NH₃ → X–NH₂ + H (X is the site's own atom), at the dangling bond that H109 leaves in a stack of SiO₂ on relaxed Si₀.₇₅Ge₀.₂₅(001), and in stacks of the same bonding, by the channel's share of Ge"], "model": "The clean cell has 212 atoms and is 11.1 × 11.1 Å in the plane. It repeats 18 Å of Si₀.₅Ge₀.₅ and 12 Å of amorphous SiO₂, with no vacuum. In the plane the Si₀.₅Ge₀.₅ has r²SCAN's lattice constant (a = 5.550 Å). The alloy is ordered, but its atoms that bond to the film's anions are all Si, and those that bear H are Ge. Its band edges are those of a 16-atom cell, which in r²SCAN lay within 0.06 eV (about 10% of the gap) of the mean of six random 64-atom ones. The film is one small, fully bonded network of about 2.2 g/cm³, which stands in for the glass. The channel's atoms with one, two and three bonds to O number 5, 2 and 1 at interface 1, and 4, 3 and 2 at interface 2. The cell is one of 48 networks that were annealed by switching bonds under a model of springs, with four H atoms on chosen sorts of site. The learned potential PET-MAD relaxed the lowest, and r²SCAN chose among eight for a low energy, a clean gap, a small field in the channel and a usual density. The cell was aged until 47 anneals and pushes with PET-MAD proposed nothing that r²SCAN put 0.01 eV lower. r²SCAN then relaxed its atoms and its period. A real interface has many local structures, and this is only one.", "method": "Plane-wave PAW DFT in our DFT code, with waves that fade out about a cutoff of 510 eV and end at 561, the one k-point (¼, ¼, ¼) and 0.01 eV of Gaussian smearing. A model of springs sketched routes for this step, with its possible partners and the sides from which they meet. PET-MAD and another learned potential followed those, and proposed 7 routes. The meta-GGA r²SCAN took a single point at each one's top, and relaxed the ends of each, with all atoms free in a fixed lattice. It ran a climbing-image nudged elastic band of five inner images on 2 of them, and the one with about the lowest top is given, with a preference for the named bonds and for low ends. The screened hybrid HSE06 then relaxed that route's ends and band again. The values in the double range-separated hybrid HISS and the long-range corrected hybrid LC-ωPBE are single points on HSE06's structures. The values in r²SCAN+rVV10 and the GGA RPBE are single points on r²SCAN's structures. The periodic images of each stage's fitted dipole are removed by this study's own model of layered dielectrics. Every functional's start, top and end were solved with a search for lower electronic states. This is one step at one site of one model, and another mechanism can be lower. The energies have no vibrations, tunnelling or temperature.", "known_errors": "Against 10 measured activation energies of H₂'s reaction with dangling bonds and of the H's loss, with zero-point terms, HSE06 was 0.35 eV off on average (16% of their size). That missed our marks, but beat predicting no change between like cases. The others' mean misses were: HISS 0.36 eV (17%), r²SCAN 0.39 eV (18%). At the Si and Ge of a channel, its barriers counted from H₂ in the gas were on average 0.33 eV too low (21%), and its energies to free an H atom 0.48 eV too high (18%). Some of the measured barriers count from H₂ dissolved in the oxide, which could move that first error by 0.1 eV (6%) either way. Those are all in Si, SiGe, SiC or SiO₂, and no other material's, passivant's or step's energy was checked. In 162 cases drawn at random, a wider search from another seed found a top over 0.1 eV lower in r²SCAN for 11, by up to 1.05 eV (65% of its barrier). In 124 cases, VASP's r²SCAN barrier on the same structures differed by 0.01 eV on average (0.9%). A site alone was relaxed once from the clean stack's structure, with no search for lower forms. ", "notes": ["In HSE06 and r²SCAN the step between the relaxed ends differs from its name, as Ge3–N213 is bonded at both ends.", "In HSE06 and r²SCAN the H that is given off ends bonded to Si15, and not as a free atom.", "In HSE06, HISS, LC-ωPBE, r²SCAN, r²SCAN+rVV10 and RPBE the start has an electron in the stack's own bands, or on atoms further from the site. Its energy then may depend on this thin cell, so no barrier or reaction energy uses it."], "conventions": "The reaction energy is the end's less the start's. Each is this route's own local minimum, with the reactants or the products side by side, and their lowest form can lie well under it. Atoms keep their numbers in the clean stack, but for added ones and the site's own H, which follow those, and z runs across the layers. Each near atom is given in one periodic image, so a bond may cross the cell's edge. An IAO charge is an atom's charge in our DFT code's intrinsic atomic orbitals.", "bonds_in_HSE06": {"broken": ["Si15–Ge20", "N213–H216"], "formed": ["Si15–H216"]}, "reverse_barrier_eV": {"HSE06": 0.44, "HISS": 0.61, "LC-ωPBE": 0.7, "r²SCAN": 0.4, "r²SCAN+rVV10": 0.38, "RPBE": 0.27}, "eV over the neutral dangling bond alone and NH₃ in the gas": {"top": {"HSE06": 1.19, "HISS": 1.27, "LC-ωPBE": 1.26, "r²SCAN": 0.9, "r²SCAN+rVV10": 0.65, "RPBE": 1.53}, "end": {"HSE06": 0.75, "HISS": 0.66, "LC-ωPBE": 0.56, "r²SCAN": 0.5, "r²SCAN+rVV10": 0.26, "RPBE": 1.25}}, "paths": {"HSE06": {"distance_along_it_angstrom": [0.0, 0.84, 1.82, 2.55, 3.25, 3.95, 4.77], "uncorrected_energy_eV": [0.0, 0.07, 0.4, 1.23, 0.9, 0.8, 0.78], "lengths_angstrom": {"Ge3–N213": [2.0, 1.99, 1.98, 1.88, 1.84, 1.85, 1.84], "Si15–Ge20": [2.48, 2.49, 2.52, 2.68, 2.96, 3.02, 3.06], "Si15–H216": [2.79, 2.67, 2.35, 1.66, 1.5, 1.5, 1.5], "N213–H216": [1.02, 1.02, 1.03, 1.61, 2.28, 2.6, 2.66]}}, "r²SCAN": {"distance_along_it_angstrom": [0.0, 0.77, 1.68, 2.48, 3.29, 3.96, 4.84], "uncorrected_energy_eV": [0.0, 0.04, 0.31, 1.1, 0.78, 0.72, 0.7], "lengths_angstrom": {"Ge3–N213": [2.01, 2.0, 1.99, 1.89, 1.86, 1.86, 1.85], "Si15–Ge20": [2.49, 2.5, 2.52, 2.67, 2.98, 3.0, 3.06], "Si15–H216": [2.78, 2.7, 2.41, 1.66, 1.5, 1.5, 1.5], "N213–H216": [1.03, 1.02, 1.03, 1.61, 2.36, 2.6, 2.66]}}}, "hydrogen's_vibrations_in_r²SCAN": {"moving_atoms_with_all_others_held": ["H216"], "harmonic_modes_per_cm": {"start": [1095, 1270, 3193], "top": ["675i", 892, 1322], "end": [607, 835, 2005]}, "zero_point_energy_to_add_eV": {"barrier": {"H": -0.207, "D": -0.147}, "reverse_barrier": {"H": -0.076, "D": -0.054}, "reaction_energy": {"H": -0.131, "D": -0.093}}}, "rates": {"about": "Estimates as (kT/h) exp(−barrier/kT), with any zero-point term above, and with no entropy or tunnelling. They are for atoms that already lie as at that end, so the supply of a reactant isn't in them. A barrier under 0.15 eV has none, nor has a path with no top between its ends, or an end that is held or that lies over a dip. The isotope ratio is from the harmonic partition functions of the modes above. An error of 0.1 eV is a factor of 18 at 125 °C, and of 6 at 400 °C.", "reverse at 125 °C": {"log10_per_second": {"HSE06": 8.3, "HISS": 6.2, "LC-ωPBE": 5.0, "r²SCAN": 8.8, "r²SCAN+rVV10": 9.1, "RPBE": 10.5}, "spread_in_decades": 5.5, "rate_over_that_with_D_for_every_moving_H": 2.1}, "reverse at 400 °C": {"log10_per_second": {"HSE06": 10.4, "HISS": 9.1, "LC-ωPBE": 8.5, "r²SCAN": 10.7, "r²SCAN+rVV10": 10.9, "RPBE": 11.7}, "spread_in_decades": 3.2, "rate_over_that_with_D_for_every_moving_H": 1.7}}, "electrons_in_HSE06": {"gap of Si₀.₅Ge₀.₅, eV": 0.93, "start": {"iao_charges": {"N213": -0.67, "H214": 0.34, "H215": 0.34, "H216": 0.33, "Ge3": 0.16}, "hirshfeld_spins": {"Si2": 0.04, "Si12": 0.04, "Ge11": 0.03, "Si19": 0.03}}, "top": {"iao_charges": {"N213": -0.76, "H214": 0.32, "H215": 0.31, "H216": 0.04, "Ge3": 0.25}, "hirshfeld_spins": {"Ge20": 0.19, "Si15": 0.15, "N213": 0.13, "H216": 0.1}, "localised orbitals over the valence edge of Si₀.₅Ge₀.₅": [{"eV": 0.79, "spin": "down", "filling": 0.0, "largest_shares": {"Ge20": 0.16, "H216": 0.13, "Si15": 0.09, "Ge31": 0.09}}]}, "end": {"iao_charges": {"N213": -0.86, "H214": 0.3, "H215": 0.28, "H216": -0.14, "Ge3": 0.29}, "hirshfeld_spins": {"Ge20": 0.39, "Si15": 0.1, "Ge31": 0.07}, "localised orbitals over the valence edge of Si₀.₅Ge₀.₅": [{"eV": 0.7, "spin": "down", "filling": 0.0, "largest_shares": {"Ge20": 0.29, "H216": 0.08, "Ge31": 0.07, "Si15": 0.06}}]}}, "ends_in_HSE06": {"start": [{"atom": "N213", "bonds_angstrom": {"H215": 1.017, "H214": 1.02, "H216": 1.024, "Ge3": 2.0}, "bond_angles_degrees": [106.8, 107.5, 108.5, 108.6, 109.5, 115.6]}, {"atom": "H214", "bonds_angstrom": {"N213": 1.02}}, {"atom": "H215", "bonds_angstrom": {"N213": 1.017}}, {"atom": "H216", "bonds_angstrom": {"N213": 1.024}}, {"atom": "Ge3", "bonds_angstrom": {"N213": 2.0, "Si108": 2.339, "Si12": 2.402, "Ge11": 2.489}, "bond_angles_degrees": [100.4, 101.5, 102.0, 111.7, 118.0, 124.1]}], "end": [{"atom": "N213", "bonds_angstrom": {"H215": 1.009, "H214": 1.011, "Ge3": 1.839}, "bond_angles_degrees": [106.8, 109.6, 112.0]}, {"atom": "H214", "bonds_angstrom": {"N213": 1.011}}, {"atom": "H215", "bonds_angstrom": {"N213": 1.009}}, {"atom": "H216", "bonds_angstrom": {"Si15": 1.502}}, {"atom": "Ge3", "bonds_angstrom": {"N213": 1.839, "Si108": 2.33, "Si12": 2.405, "Ge11": 2.493}, "bond_angles_degrees": [97.0, 103.2, 107.0, 113.0, 118.1, 119.3]}]}, "near_atoms_in_HSE06_angstrom": {"start": {"H216": [-0.36, 0.07, -1.23], "N213": [-1.15, -0.34, -1.73], "Si15": [1.76, 0.0, 0.58], "H214": [-0.77, -1.05, -2.35], "H215": [-1.58, 0.38, -2.31], "O111": [1.22, 0.87, -0.73], "Ge20": [0.12, -1.11, 2.09], "O110": [-0.58, 2.64, -0.74], "Ge3": [-2.55, -1.19, -0.58], "Si12": [-1.22, -2.64, 0.8], "Si4": [0.91, 2.36, -1.36], "Si7": [2.5, -2.01, -0.38], "Si10": [-1.39, 3.13, 0.65], "Si2": [0.6, -3.52, -0.41], "Si23": [2.89, 1.44, 2.15], "Si28": [-1.25, 0.25, 3.54], "O191": [0.84, 2.19, -3.01], "Ge11": [-4.0, 0.3, 0.79], "O168": [0.19, -3.9, -1.99], "O194": [0.71, -2.2, -3.87], "O177": [-1.27, 1.39, -4.26], "O200": [-3.51, 1.2, -3.0], "Si118": [0.33, 1.62, -4.46], "O210": [1.06, 0.21, -4.81], "Si108": [-4.1, -1.94, -2.16], "Si138": [0.93, -3.76, -3.42], "Si122": [-2.75, 2.0, -4.19], "Si125": [0.98, -1.35, -5.24], "O163": [-4.93, -2.75, -1.05], "O172": [-5.07, -0.83, -2.86]}, "top, those over 0.1 Å from the start": {"H216": [0.0, 0.0, 0.0], "N213": [-1.04, -0.14, -1.22], "Si15": [1.62, 0.12, 0.33], "H214": [-0.55, -0.61, -1.97], "H215": [-1.26, 0.8, -1.52], "O111": [1.79, 1.08, -1.05], "Ge20": [0.14, -1.2, 2.13], "O110": [-0.37, 2.6, -0.7], "Si4": [1.07, 2.46, -1.5], "Si10": [-1.3, 3.11, 0.61], "Si23": [2.78, 1.4, 2.07], "O191": [0.85, 2.35, -3.13]}, "end, those over 0.1 Å from the start": {"H216": [0.28, 0.34, 0.69], "N213": [-1.04, -0.24, -1.54], "Si15": [1.73, 0.22, 0.29], "H214": [-1.32, -0.02, -2.49], "H215": [-0.8, 0.64, -1.1], "O111": [1.83, 1.1, -1.11], "Ge20": [0.04, -1.35, 2.3], "O110": [-0.34, 2.56, -0.68], "Ge3": [-2.43, -1.09, -0.68], "Si4": [1.08, 2.48, -1.52], "Si7": [2.43, -1.94, -0.39], "Si10": [-1.28, 3.1, 0.6], "O191": [0.84, 2.38, -3.15], "O163": [-4.82, -2.76, -1.01]}}, "other_routes_in_r²SCAN": ["Its top lies 0.01 eV over the given one's, and in it Ge3–N213 doesn't change as named."], "run_times": ["r²SCAN relaxation in our DFT code (212 atoms): 49 s on 16 vCPUs (AMD EPYC).", "r²SCAN single point with a search for lower states in our DFT code, 2 runs (211 to 212 atoms): 142 to 364 s each on 16 vCPUs (AMD EPYC, Intel Xeon).", "sketches of the reaction's routes from a model of springs: 6 s on 2 vCPUs (Intel Xeon).", "searches for saddles and their ends with a learned potential, and not DFT (215 atoms): 92 s on one shared H100.", "r²SCAN single point in our DFT code, 7 runs (215 atoms): 68 to 158 s each on 16 vCPUs (AMD EPYC, AMD EPYC 9755, Intel Xeon, Intel Xeon 6975P-C, Intel Xeon Platinum 8488C).", "r²SCAN relaxation of a reaction's end in our DFT code, 14 runs (211 to 215 atoms): 139 to 808 s each on 16 vCPUs (AMD EPYC, Intel Xeon).", "search of the reaction's routes with the learned potential PET-MAD (215 atoms): 609 s on 16 vCPUs (Intel Xeon).", "r²SCAN relaxation of a reaction's end in our DFT code (215 atoms): 20 s on one H100.", "r²SCAN elastic band in our DFT code, 2 runs (215 atoms): 75 to 83 s each on one H100.", "r²SCAN single point with a search for lower states in our DFT code, 3 runs (215 atoms): 14 to 18 s each on one H100.", "HSE06 relaxation in our DFT code (212 atoms): 384 s on 16 vCPUs (AMD EPYC).", "HSE06 single point with a search for lower states in our DFT code, 4 runs (212 to 215 atoms): 36 to 42 s each on one H100.", "HSE06 relaxation of a reaction's end in our DFT code, 2 runs (215 atoms): 23 to 24 s each on one H100.", "HSE06 elastic band in our DFT code (215 atoms): 290 s on one H100.", "HSE06 relaxation of a reaction's end in our DFT code (211 atoms): 24 s on one H200.", "HSE06 single point with a search for lower states in our DFT code (211 atoms): 31 s on one H200.", "HISS single point with a search for lower states in our DFT code, 3 runs (215 atoms): 48 to 58 s each on one H100.", "HISS single point with a search for lower states in our DFT code, 2 runs (211 to 212 atoms): 46 to 56 s each on one H200.", "RPBE single point with a search for lower states in our DFT code, 3 runs (215 atoms): 12 to 16 s each on one H100.", "RPBE single point with a search for lower states in our DFT code, 2 runs (211 to 212 atoms): 116 to 210 s each on 16 vCPUs (Intel Xeon).", "r²SCAN+rVV10 single point with a search for lower states in our DFT code, 3 runs (215 atoms): 13 to 19 s each on one H100.", "r²SCAN+rVV10 single point with a search for lower states in our DFT code, 2 runs (211 to 212 atoms): 106 to 190 s each on 16 vCPUs (AMD EPYC).", "LC-ωPBE single point with a search for lower states in our DFT code, 3 runs (215 atoms): 76 to 145 s each on one H100.", "LC-ωPBE single point with a search for lower states in our DFT code, 2 runs (211 to 212 atoms): 68 to 72 s each on one H200.", "r²SCAN displacements of hydrogen in our DFT code, 3 runs (215 atoms): 450 to 585 s each on 16 vCPUs (Intel Xeon 6975P-C)."]}